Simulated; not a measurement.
{"formula": "Ce6CrSi2S14", "space_group": "P1", "property": "orbital make-up of the electronic states", "method": {"name": "r²SCAN, with Löwdin's projections of the states", "program": "our DFT code", "known_error": "In our tests on 61 crystals, our DFT code and VASP agreed within 0.05 eV on a centre and 1 point on a share nine times in ten, but another choice of orbitals often changes a share by 10 to 60% of itself, and typically moves a centre by 0.1 eV, or by 0.3 for an early metal's d and 0.7 for a metal's p."}, "notes": ["Our DFT code projects the states on free atoms' orbitals, made orthogonal by Löwdin's method, and our own script averages over energy, so counts and shares are approximate.", "The remaining notes are on the crystal's structure and ground state.", "r²SCAN leaves the 4f electron of trivalent Ce at the Fermi level, which can make an insulator a metal. A partly filled 4f shell has several states in r²SCAN, and a calculation can end in one that is up to 0.1 eV per atom above the lowest.", "Beside the open 4f shell of trivalent Ce, Eu or Yb, the gap in r²SCAN usually opens at the 4f levels, and was 4 to 8 times too narrow in our tests on five oxides.", "r²SCAN can choose the wrong magnetic order, or give one to a crystal that really has none."], "caution": "The crystal's structure or ground state is in some doubt; see the notes after the results.", "values": {"filled_shells": null, "shares_of_the_band_edges_percent": null}, "structure": {"cell": {"a": 5.757, "b": 10.175, "c": 10.282, "alpha": 119.43, "beta": 90.31, "gamma": 90.04}, "sites": [["Ce", "1a", 0, 0, 0], ["Ce", "1a", 0.0007, 0.5222, 0.1062], ["Ce", "1a", 0.0035, 0.4084, 0.5124], ["Ce", "1a", 0.5038, 0.876, 0.2346], ["Ce", "1a", 0.5061, 0.2876, 0.7477], ["Ce", "1a", 0.5084, 0.7658, 0.6432], ["Cr", "1a", 0.2387, 0.643, 0.8723], ["Si", "1a", 0.0933, 0.9753, 0.5419], ["Si", "1a", 0.5854, 0.3122, 0.2059], ["S", "1a", 0.0071, 0.7224, 0.7185], ["S", "1a", 0.009, 0.4084, 0.793], ["S", "1a", 0.2213, 0.3098, 0.2044], ["S", "1a", 0.231, 0.7552, 0.402], ["S", "1a", 0.2315, 0.1195, 0.4653], ["S", "1a", 0.233, 0.0531, 0.7602], ["S", "1a", 0.4696, 0.5614, 0.0256], ["S", "1a", 0.4696, 0.8782, 0.9576], ["S", "1a", 0.4858, 0.4778, 0.6196], ["S", "1a", 0.7241, 0.2354, 0.9879], ["S", "1a", 0.7253, 0.1657, 0.2795], ["S", "1a", 0.7261, 0.5322, 0.3468], ["S", "1a", 0.7288, 0.9776, 0.5439], ["S", "1a", 0.9912, 0.8109, 0.1282]], "relaxed_in": "r²SCAN", "starting_structure": "a guess, made by putting other elements into another crystal's structure, and relaxing or resizing it with learned potentials"}, "ground_state": {"method": "r²SCAN", "program": "our DFT code", "energy_above_hull_meV_per_atom": 0, "magnetic_order": "ferromagnetic", "kind_of_order_is_decided_in_this_method": false}, "notes_on_the_results": {"notes": ["A run for this analysis departs from the ground state's: a moment differs by 1.98 μB. So one of the two isn't converged, or they are in different states. For that reason its figures, which follow, don't count as the crystal's values. Filled states per atom, of the shells that this analysis covers, with their centre, and in brackets their mean energies around the 10% and the 90% mark: Ce 5d, 1.7 electrons at −4.93 eV (−13.06 to −2.62); Ce 4f, 1.2 electrons at −0.61 eV (−2.88 to −0.34); Cr 3d, 4.7 electrons at −2.36 eV (−4.68 to −0.62); Si 3p, 2.1 electrons at −8.38 eV (−13.98 to −4.61); S 3p, 4.6 electrons at −3.74 eV (−5.88 to −2.33). Energies are from the valence-band top, and states are counted down to −12 eV, or −17 for Ce 5d, Cr 3d, Si 3p and S 3p. A shell may have gaps between its marks, and a little weight in a distant band can pull either one far out. The d shell of Ce is wide enough to take in part of its neighbours' states, so its count can be too high.", "A run for this analysis departs from the ground state's: a moment differs by 1.98 μB. So one of the two isn't converged, or they are in different states. For that reason its figures, which follow, don't count as the crystal's values. States within 0.3 eV of the valence-band top: 49% Cr 3d, 25% S 3p, 15% Ce 4f, 6% Ce 5d and 4% in other orbitals. The highest filled state itself is 48% Cr 3d, 29% S 3p, 12% Ce 4f, 5% Ce 5d and 6% in other orbitals. The d shell of Ce is wide enough to take in part of its neighbours' states, so its share can be too high. States within 0.3 eV of the conduction-band bottom: 90% Ce 4f, 4% Ce 5d, 2% Cr 3d and 2% S 3p. The lowest empty state itself is 44% Ce 4f, 30% Cr 3d, 12% Ce 5d, 10% S 3p and 4% in other orbitals. The analysis covers only Ce 5d, Ce 4f, Cr 3d, Si 3p and S 3p, so any other shell, such as the s of Ce and Cr, counts among the other orbitals, however large its part. The other spin's edge lies 1.68 eV below the top and 0.31 eV above the bottom. The top and the bottom have the same spin.", "The remaining notes are on the crystal's structure and ground state.", "The crystal's relaxation began in space group P3 with 23 atoms in the primitive cell, and didn't keep that symmetry.", "The magnetic order is undecided, since an order that lay near or below parallel spins in rougher runs has no final run on this structure."]}, "run_times": {"this_property": ["Our DFT code, r²SCAN single point with density of states, 2 runs (23 atoms, 490-point k-mesh for the density of states, spin-polarised): 32 min (80 k-points) and 73 min (175 k-points) on 32 vCPUs.", "Our DFT code, r²SCAN single point with density of states, with its SCF unconverged (23 atoms, 175 k-points, 490-point k-mesh for the density of states, spin-polarised): 29 min on 16 vCPUs (Intel Xeon).", "Together these used 64 vCPU-hours."]}}